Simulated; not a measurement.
{"formula": "CsKPdCl6", "space_group": "P312", "property": "effective masses", "method": {"name": "r²SCAN+rVV10 without spin–orbit coupling or phonons, as the bare bands' conductivity masses, averaged over each edge's carriers at 300 K", "program": "The DFT code and BoltzTraP2 26.3.1"}, "notes": ["A carrier's mass is the harmonic mean over directions.", "The distance to the next band is the least at one k-point, among the states within 0.1 eV of the edge.", "A density-of-states mass gives the effective density of states at 300 K, and can lie under the conductivity mass where a band isn't parabolic.", "Coordinates of k are in the reciprocal axes of the conventional cell.", "The remaining notes are on the crystal's structure and ground state.", "In our tests on compounds of Rh, Ir, Pd, Pt or Au with oxygen or a halogen, the gap in r²SCAN+rVV10 was typically 30 to 50% narrower than HSE06's, which may itself be too wide."], "caution": "Some of these results are doubtful; see the notes after them.", "structure": {"cell": {"a": 7.36, "c": 6.611}, "sites": [["Cs", "1a", 0, 0, 0], ["K", "1d", "1/3", "2/3", 0.5], ["Pd", "1f", "2/3", "1/3", 0.5], ["Cl", "6l", 0.4114, 0.0749, 0.7057]], "relaxed_in": "r²SCAN+rVV10", "starting_structure": "a calculated one from the Alexandria database"}, "values": {"electron_mass_mₑ": 11, "electron_masses_by_direction_mₑ": {"in the ab plane": 14, "along c": 7.3}, "electron_density_of_states_mass_mₑ": 14, "effective_density_of_conduction_states_at_300_K_per_cm3": 1.3e+21, "conduction_bottom_at": "near k = (0.67, −0.33, 0.1)", "distance_to_the_next_conduction_band_eV": 0.0, "hole_mass_mₑ": 18, "hole_masses_by_direction_mₑ": {"in the ab plane": 23, "along c": 12}, "hole_density_of_states_mass_mₑ": 15, "effective_density_of_valence_states_at_300_K_per_cm3": 1.4e+21, "valence_top_at": "M", "distance_to_the_next_valence_band_eV": 0.0}, "ground_state": {"method": "r²SCAN+rVV10", "program": "dft", "energy_above_hull_meV_per_atom": 139, "magnetic_order": "none"}, "notes_on_the_results": {"on_the_method": {"known_error": "We have no test on bands as narrow as its electrons' and holes', whose masses depend strongly on the functional, and whose real carriers often hop as small polarons."}}, "run_times": {"this_property": ["r²SCAN+rVV10 single point with band energies, 3 runs (9 atoms, 36 k-points): from 10 s (bands at 3 k-points) to 18 s (bands at 37 k-points) on 4 vCPUs (Intel Xeon), summing to 39 s.", "r²SCAN+rVV10 single point with band energies, 3 runs (9 atoms, 36 k-points): from 17 s (bands at 162 k-points) to 18 s (bands at 320 k-points) on 16 vCPUs (Intel Xeon), summing to 53 s.", "BoltzTraP2, band interpolation and Boltzmann transport (9 atoms, 9 bands, 166 irreducible k-points): 7 s on 4 vCPUs (AMD EPYC).", "Together these used 17 vCPU-minutes."]}}